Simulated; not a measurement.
{"formula": "MnCr2Se6", "space_group": "C2/m", "property": "lattice thermal conductivity", "of": {"temperature_K": 600}, "method": {"name": "the phonons' Boltzmann equation with three-phonon, four-phonon and isotope scattering but none by electrons or spins, and wave-like tunnelling between branches, on forces from r²SCAN+rVV10", "program": "The DFT code, phono3py 4.13 and FourPhonon 1.3, with our own scripts for the force constants", "known_error": "In our test on six metals, against the lattice's part in published calculations that have the electrons' scattering, three came within 15% and three were about 2 to 4 times too high, and four carbides and nitrides that we checked for their high values were 4 to 9 times too high."}, "notes": ["The crystal is taken as perfectly ordered, and any mixing of its elements on one kind of site, as in a solid solution, would usually lower the conductivity, and greatly if their masses differ widely.", "The conductivity is a mean over directions, for the perfect lattice as it is at 0 K, whether or not that survives to this temperature.", "The force constants were fitted to the forces in 158 randomly displaced supercells, without the long-range forces of Born charges, which need a gap.", "Across weak bonds the value is the least sure: in three layered crystals, other random supercells moved it by 11 to 24%, and the ratio of the best direction to the worst by up to 37%.", "The forces are those of the ferromagnetic state that was calculated, at 0 K. Heat that the spins carry is left out, and so is their scattering of phonons. That scattering would lower the lattice's part, above all where the spins are disordered.", "The strongest bonds set the cubic forces' share, which says little of a loosely held atom.", "The carriers' medians are weighted by the heat that each mode carries, and that of the free path needn't be the product of the other two. These medians follow whichever modes still carry the heat, so more scattering can raise them.", "The carriers' speed along a direction is only its part that way, and the figures that name no direction are of the mean.", "Branches are counted from the lowest at each wavevector.", "The phonons' mesh has 1,050 wavevectors, and a listed mode's share of the heat is that of all its equivalent wavevectors together. The modes nearest Γ also stand for the longer waves that the mesh misses, so their shares, and those of the lowest frequencies, depend on the mesh.", "Tunnelling between branches is in the conductivity, and is left out of the shares of the heat and of the medians.", "An element's sites are numbered in the order in which the structure lists them.", "The heat capacity and the diffusivity too are the vibrations' alone.", "The supercells' electrons are smeared by 0.2 eV, which weakens any anomaly that comes from the Fermi surface.", "Wavevectors q are in the reciprocal axes of the conventional cell.", "The remaining notes are on the crystal's structure and ground state.", "Without a U, r²SCAN+rVV10 can turn an insulating sulfide or selenide with moments into a metal, as r²SCAN did GaV₄S₈ in our tests, though most such metals had no gap in HSE06 either.", "r²SCAN+rVV10 can give a metal moments that are too large, or that the real one lacks, and can choose the wrong order."], "caution": "Some of these results are doubtful; see the notes after them.", "structure": {"cell": {"a": 12.906, "b": 3.535, "c": 8.343, "beta": 104.61}, "sites": [["Mn", "2a", 0, 0, 0], ["Cr", "4i", 0.3315, 0, 0.6628], ["Se", "4i", 0.0285, 0, 0.3052], ["Se", "4i", 0.3072, 0, 0.3591], ["Se", "4i", 0.3628, 0, 0.9713]], "relaxed_in": "r²SCAN+rVV10", "starting_structure": "a calculated one from the Alexandria database"}, "values": {"conductivity_W_per_m_K": 3.1, "conductivity_by_axis_W_per_m_K": {"a": 1.6, "b": 4.8, "c": 2.4}, "principal_conductivities_W_per_m_K": [1.0, 3.6, 4.8], "isotopically_pure_conductivity_W_per_m_K": 3.2, "conductivity_in_100_nm_grains_W_per_m_K": 2.5, "conductivity_by_axis_within_one_100_nm_grain_W_per_m_K": {"a": 1.3, "b": 3.9, "c": 1.9}, "frequency_below_which_heat_is_carried_in_100_nm_grains_cm-1": {"50%": 55, "90%": 100}, "percent_of_heat_by_the_lowest_three_branches_in_100_nm_grains": 68, "lattice_thermal_diffusivity_mm2_per_s": 1.6, "isochoric_heat_capacity_MJ_per_m3_K": 1.99, "heat_carriers": {"median_free_path_nm": 20, "median_speed_km_per_s": 2.0, "median_lifetime_ps": 9.3, "percent_of_heat_capacity_that_carries_half_the_heat": 2.3}, "heat_carriers_along_the_best_direction": {"median_speed_km_per_s": 1.8, "median_lifetime_ps": 8.2, "percent_of_heat_capacity_that_carries_half_the_heat": 1.7}, "heat_carriers_along_the_worst_direction": {"median_speed_km_per_s": 0.97, "median_lifetime_ps": 13, "percent_of_heat_capacity_that_carries_half_the_heat": 0.66}, "frequency_below_which_heat_is_carried_cm-1": {"50%": 50, "90%": 94}, "percent_of_heat_by_frequency_cm-1": {"0 to 20": 9, "20 to 40": 28, "40 to 60": 28, "60 to 80": 18, "80 to 100": 8, "100 to 120": 3, "over 120": 5}, "percent_of_heat_by_branch": {"1": 23, "2": 23, "3": 27, "4": 8, "5": 6, "6": 3, "7 to 27": 9}, "modes_that_carry_the_most_heat": [{"branch": 3, "at": "q = (0, 1/15, 0)", "equivalent_wavevectors": 2, "frequency_cm-1": 27, "speed_km_per_s": 4.2, "lifetime_ps": 34, "percent_of_heat": 1.9}, {"branch": 3, "at": "q = (0, 1/15, 1/7)", "equivalent_wavevectors": 4, "frequency_cm-1": 34, "speed_km_per_s": 4.0, "lifetime_ps": 23, "percent_of_heat": 1.8}, {"branch": 3, "at": "q = (1/5, 0, 0)", "equivalent_wavevectors": 2, "frequency_cm-1": 17, "speed_km_per_s": 3.5, "lifetime_ps": 56, "percent_of_heat": 1.6}, {"branch": 3, "at": "q = (1/5, 1/15, 0)", "equivalent_wavevectors": 4, "frequency_cm-1": 33, "speed_km_per_s": 4.0, "lifetime_ps": 20, "percent_of_heat": 1.5}, {"branch": 3, "at": "q = (1/5, 1/15, −1/7)", "equivalent_wavevectors": 4, "frequency_cm-1": 31, "speed_km_per_s": 3.6, "lifetime_ps": 24, "percent_of_heat": 1.4}, {"branch": 2, "at": "q = (0, 0, 1/7)", "equivalent_wavevectors": 2, "frequency_cm-1": 12, "speed_km_per_s": 2.3, "lifetime_ps": 72, "percent_of_heat": 1.1}, {"branch": 3, "at": "q = (0, 0, 1/7)", "equivalent_wavevectors": 2, "frequency_cm-1": 24, "speed_km_per_s": 4.1, "lifetime_ps": 20, "percent_of_heat": 0.9}, {"branch": 3, "at": "q = (1/5, 1/15, 1/7)", "equivalent_wavevectors": 4, "frequency_cm-1": 45, "speed_km_per_s": 3.9, "lifetime_ps": 14, "percent_of_heat": 0.9}], "heat_capacity_weighted_anharmonic_linewidth_percent_of_frequency": 2.6, "cubic_forces_at_classical_thermal_displacements_percent_of_harmonic": 28, "four_phonon_percent_of_heat_carrying_phonons_scattering": 12, "tunnelling_percent_of_conductivity": 5}, "ground_state": {"method": "r²SCAN+rVV10", "program": "dft", "energy_above_hull_meV_per_atom": 17, "magnetic_order": "ferromagnetic"}, "notes_on_the_results": {"notes": ["Its phonons live so long that scattering by electrons, which is left out, may well dominate. So the conductivity may be several times too high, and fall too fast with temperature.", "The direction of the lowest principal value lies 29° from a.", "In r²SCAN+rVV10 the crystal has no gap, or one of under 0.1 eV. Heat that electrons carry, which is most of a good metal's, is left out, and so is their scattering of phonons. In our test, InAs, InSb and black phosphorus, whose calculated gaps are under 0.1 eV, came within 13% of their measured conductivities. Cu, TiC and θ-TaN came within 15% of the lattice's part in published calculations that have that scattering, but W was 4 times as high. Al was about 2 to 3.5 times as high as published even without it. TiN, HfN, TaC and NbC, which were checked for their high values, were 4 to 9 times as high as published lattice parts.", "The conductivity would be 15% higher without four-phonon scattering, and 5% lower in the relaxation-time approximation.", "Our own correction for the longest sound waves, which phono3py's mesh samples poorly, gives 7% of the conductivity.", "The grains' walls are taken to scatter every phonon. The conductivity in grains includes 0.16 W/(m K) of tunnelling, which was calculated again with the walls' scattering added to the modes' widths. The values by axis within one grain include tunnelling.", "Tunnelling isn't calculated again for the mean values without four-phonon scattering and with one isotope of each element, but is held at 0.15 W/(m K).", "By the fitted force constants, the lowest optical mode at Γ is 69 cm⁻¹, moving the atoms mostly along a, with 74% of its kinetic energy on Se (39% on Se1 and 35% on Se2) and 26% on Cr; and the lowest mode of the waves that double the cell, at q = (1, 0, 1/2), is 30 cm⁻¹, with 75% of its kinetic energy on Se (25% on Se1 and 25% on Se3) and 16% on Cr. Under 40 cm⁻¹ the fit can be off by tens of cm⁻¹, and can hide a weak instability. A mode can be low because its atoms are heavy, so these shares needn't show which atom is held most loosely.", "A separate calculation of its harmonic spectrum, by frozen waves, found no imaginary mode at its own wavevectors."]}, "run_times": {"this_property": ["Drawing of randomly displaced supercells: 1 s on 4 vCPUs (Intel Xeon).", "r²SCAN+rVV10 single point, 162 runs (spin-polarised): from 21 s (27 atoms, 36 k-points) to 2.2 min (45 atoms, 24 k-points) on 16 vCPUs, summing to 2.6 h.", "phono3py and FourPhonon, phonon Boltzmann transport with three-phonon scattering and randomly sampled four-phonon processes, after a fit of force constants to given forces (9 atoms, 1,050 three-phonon q-points): 5.2 min on 16 vCPUs (AMD EPYC).", "Together these used 44 vCPU-hours."]}}